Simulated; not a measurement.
{"material": "amorphous Ti₃₈Nb₂₉Si₁₇Al₁₆ oxide", "nominal_atomic_percent": {"Al": 5.22, "Nb": 9.46, "O": 67.37, "Si": 5.55, "Ti": 12.4}, "how_its_cells_were_made": "The learned potential PET-MAD-S 1.6 cooled 6 melts of about 100 atoms (starting temperature 3400 to 4000 K) at 75 to 89 K/ps, with its pressure corrected to DFT's, to 45% of their starting temperature, and then to 300 K in a few ps. VASP, in r²SCAN+rVV10 without spin, then relaxed each glass's atoms and volume at 0 K. Springs kept the hot anions from pairing. So fast a quench leaves more disorder than a real glass has, and the composition may really crystallise or unmix.", "cells": 6, "density": {"method": "The volume that VASP's r²SCAN+rVV10 gave after the learned potential's quench.", "known_error": "It was 4% from the measured density (root mean square) in 45 oxide glasses and dense films.", "g_per_cm3": 3.69}, "thermal_conductivity": {"method": "Calculated by the harmonic theory of Allen and Feldman, in r²SCAN+rVV10 without spin, by our plane-wave PAW DFT code. That relaxed each cell's atoms again at its volume, to 0.003 eV/Å, and found its force constants by perturbation theory, at 500 eV and Γ. They were interpolated to 4×4×4 wavevectors, with the long-ranged forces of the Born charges. A mode's diffusivity sums its couplings to the others by the heat flux, and we gave that sum's delta function a Gaussian's standard deviation of 1.2 to 1.3 meV, which is four spacings of the lower half of the modes. The modes have Bose–Einstein statistics, and the structure is frozen at every temperature. Anharmonicity, the long free paths of sound waves, any electrons' heat and a film's interfaces are left out.", "known_error": "It usually reads low, and it failed its check on films. For about 55 bulk oxide glasses at room temperature, it gave a median 0.8 of the measured value, and 0.65 to 1.1 for eight in ten. About a quarter of those were measured as diffusivities, which we multiplied by our own heat capacities. For 19 oxide and nitride films the median was 0.8 too, but that range was 0.5 to 1.6, and it predicted the changes between one laboratory's films no better than assuming none. In–Zn and In–Ga–Zn oxides read 0.45 to 0.75, and no oxide of Hf or Zr could be checked. Other temperatures are nearly unchecked, and the cold values can be much lower still, as Si₃N₄'s was at 100 K.", "numerical_tests": "In tests on three to fourteen oxide cells each, other k-points, a higher cutoff or HSE06 moved the value at 300 K by under 2%. Twice the atoms moved Al₂O₃'s by 2%, and SiO₂'s by −1 ± 8%. VASP's force constants, with our own sum, agreed within 3% in two cells.", "cautions": ["Some of these results are doubtful; see the notes after them."], "at_300_k_w_per_m_k": 0.953, "its_standard_error_over_the_cells": 0.01, "by_cell_at_300_k_w_per_m_k": {"1": 0.941, "2": 1.02, "3": 0.938, "4": 0.93, "5": 0.952, "6": 0.938}, "thermal_diffusivity_at_300_k_mm2_per_s": 0.424, "by_temperature_w_per_m_k": {"100 K": 0.454, "150 K": 0.644, "200 K": 0.78, "250 K": 0.879, "300 K": 0.953, "400 K": 1.05, "500 K": 1.11, "600 K": 1.14}, "notes_on_the_results": {"cautions": ["In cell 2, some interpolated modes away from Γ are imaginary, and are left out."]}}, "minimum_thermal_conductivity": {"method": "Cahill and Pohl's formula, for comparison, with the speeds of sound from Voigt's averages of VASP's r²SCAN+rVV10 elastic constants. For those a learned potential proposed how the ions follow a strain.", "known_error": "For about 75 oxides and nitrides, the value at 300 K was a median 1.0 times the measured one, and 0.7 to 1.6 for eight in ten. Such cells' Young's moduli average about a fifth under the measured ones, so the speeds are probably a tenth low.", "longitudinal_and_transverse_speeds_km_per_s": [5.71, 3.12], "at_300_k_w_per_m_k": 1.1, "at_high_temperature_w_per_m_k": 1.2}, "thermodynamics": {"method": "Our harmonic sums over the same r²SCAN+rVV10 modes of our DFT code, at constant volume.", "known_error": "They weren't checked against measurements. They leave out anharmonicity, expansion, the glass transition and the configurational entropy.", "heat_capacity_j_per_g_k": {"100 K": 0.228, "150 K": 0.359, "200 K": 0.464, "250 K": 0.546, "300 K": 0.609, "400 K": 0.696, "500 K": 0.749, "600 K": 0.783}, "vibrational_entropy_at_300_k_j_per_k_and_mole_of_atoms": 16.9, "zero_point_energy_mev_per_atom": 81.2}, "vibrations": {"method": "Our sums over the same harmonic r²SCAN+rVV10 modes and Allen–Feldman diffusivities of our DFT code, with the cells pooled. A participation ratio is 1 where all atoms share a mode's energy equally.", "known_error": "They weren't checked against measurements. In four cells of various glasses, VASP's wavenumbers agreed within about 5 cm⁻¹ (root mean square). So small a cell describes the lowest band poorly, and overstates a localised mode's participation ratio.", "columns": ["per cent of the modes", "their mean diffusivity in mm²/s", "per cent of the conductivity at 300 K", "their mean participation ratio at Γ", "per cent of the infrared intensity at Γ, by the Born charges of every cell"], "by_wavenumber_per_cm": {"0 to 100": [6.2, 0.776, 16.1, 0.34, 0.6], "100 to 200": [15.1, 0.531, 26.1, 0.43, 3.5], "200 to 300": [16.7, 0.444, 22.4, 0.46, 9.6], "300 to 400": [14.7, 0.358, 14.3, 0.44, 14.0], "400 to 500": [11.8, 0.291, 8.1, 0.38, 12.6], "500 to 600": [9.0, 0.27, 4.8, 0.29, 15.0], "600 to 700": [8.2, 0.263, 3.4, 0.27, 15.0], "700 to 800": [5.5, 0.312, 2.2, 0.24, 10.7], "800 to 900": [4.8, 0.279, 1.3, 0.19, 7.7], "900 to 1000": [4.7, 0.257, 0.9, 0.16, 6.5], "1000 to 1100": [2.5, 0.187, 0.3, 0.07, 3.7], "1100 to 1200": [0.8, 0.072, 0.0, 0.03, 1.2]}}, "dielectric_response": {"method": "Perturbation theory in r²SCAN+rVV10 by our DFT code, on a shifted 2×2×2 mesh, with the ions' part from the harmonic modes at Γ. One soft mode can dominate that part in a cell, so these are medians over every cell.", "known_error": "These weren't themselves checked against measurements. In 356 oxide cells both constants were a median 2% above those of a method in VASP, whose static constant erred by about 25% against measured oxides. That one was 1.6 to 1.8 times too high for five of nine films with much La or Zr, and only 0.4 to 0.6 of the four highest measured constants, those of Nb₂O₅, SrTa₂O₆, LaLuO₃ and a bismuth borate.", "electronic_dielectric_constant": 4.06, "static_dielectric_constant": 17.4, "mean_born_charges_e": {"Al": 3.25, "Nb": 5.94, "O": -2.28, "Si": 3.87, "Ti": 4.75}}, "run_times": ["r²SCAN+rVV10 relaxation, perturbation theory with a field and Allen–Feldman sums in our DFT code, 6 runs (98 to 104 atoms): 350 to 610 s each on 16 vCPUs (AMD EPYC)."]}